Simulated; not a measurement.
{"material": "amorphous SiO₂/largely crystalline HfO₂ with an oxide layer of 75% Ba and 25% Gd", "family": "dipole layers between amorphous silica and largely crystalline hafnia", "design": {"dopant": "Gd", "codopant": "Ba", "share": 75}, "added_cations_1e14_per_cm2": {"Ba": 5.44, "Gd": 1.81}, "method": "Learned potentials made this structure. NEP89 quenched the two films, and PET-MAD relaxed them, and then, with every mass set to 25 u, melted the middle of the stack at 5000 K, held it at 3200 K for 4.5 ps, cooled it to 1400 K in 9 ps and then to 100 K, and relaxed it. r²SCAN in VASP at 420 eV (PAW, Γ point, dipole correction) then relaxed it for up to 12 steps, towards 0.12 eV/Å. Atoms tagged 0 stayed where the potentials put them, and those tagged 2 moved as one body. A threshold shift is the vacuum step of a blank, which is the same stack with a layer of HfO₂, less this stack's. The learned potential is poor for open 4f shells, so it melted Y in place of Gd, and only the DFT relaxation tells the two apart. There Gd is trivalent, with its 4f electrons held in the core, so their levels are left out of the gap. Our DFT code has no PAW file of Eu, Gd or Yb with 4f in the core, so VASP calculated these cells. The undoped ones are our DFT code's.", "check_against_measurements": "This method missed its check: for six elements, differences between mean shifts were 0.32 V off, where 0.25 was allowed and predicting no change gives 0.44. That supports a large change's direction, and not its size. The other quantities are unchecked. No measured shift was compared for Ba. Measured with Gd alone, in other stacks: about −0.35 V from a cap of unknown dose, though +0.11 V without the gate's silicon overlayer (Caraveo-Frescas et al., Applied Physics Letters, 2012).", "limits": "There is no silicon channel, gate metal or fixed charge, and the layer was put at the interface by hand. The potentials have no explicit long-range electrostatics. PET-MAD's energies favour large dipoles more than r²SCAN's do, so it probably exaggerates differences between layers. The slab's free faces can set its gap. The melt's height is fixed by an assumed volume for each oxide, which the added thickness mostly repeats.", "note": "This is one small glass. Its step scatters from glass to glass by 0.6 to 1.2 V, depending on the layer, so only the mean of many is a prediction. A state's shares are of its weight inside VASP's PAW spheres, and another division would give other shares.", "zero_of_the_shifts": "The blank only adds HfO₂ to HfO₂, which should shift nothing, yet its vacuum step lies 0.26 ± 0.05 V from that of the stack with no layer, for an unknown cause. So the zero of these shifts is unsure by about that much, and those from the blank were mostly more negative than the measured ones.", "threshold_shift_of_all_cells_V": {"mean": -1.005, "standard_error": 0.079, "cells": 126, "mean_from_the_stack_with_no_layer": -0.74}, "r2SCAN": {"vacuum_step_hafnia_less_silica_eV": -1.52, "slab_gap_eV": 3.782, "highest_filled_state_shares": {"O": 0.96, "Si": 0.0, "Hf": 0.01, "Ba": 0.02, "Gd": 0.0}, "lowest_empty_state_shares": {"O": 0.14, "Si": 0.0, "Hf": 0.86, "Ba": 0.0, "Gd": 0.0}, "threshold_shift_V": -0.31, "largest_force_left_eV_per_angstrom": 0.135, "dopants": {"Ba": {"effective_coordination_number": 5.6, "oxygen_bond_angstrom": 2.707, "share_of_its_oxygens_on_Si": 0.4, "share_of_its_oxygens_on_Hf": 0.72}, "Gd": {"effective_coordination_number": 5.26, "oxygen_bond_angstrom": 2.282, "share_of_its_oxygens_on_Si": 0.7, "share_of_its_oxygens_on_Hf": 0.5}}, "Si_O_Si_bridges": 41, "oxygens_on_one_Si": 14, "O_O_bonds": 0}, "structure_from_the_learned_potentials": {"cell_angstrom": [10.5, 10.5, 29.0], "elements": "O O Si O O Si O O O O Si Si O Si O O Si Si Si O Si O O O Si Si O O O O Si Si O O O O Si O O O O O Si O Si Si O Si O O O O Si O O O O O O O O Si O Si Si Si O O Si O O O O O Hf O O O O O O Hf Hf Hf Hf O Hf Hf O O O O O O O Hf O Hf O O O O O O Hf O Hf Hf O O Hf O Hf O O O O O Hf Hf Hf O O Hf O O O Hf O O O Hf Hf O O Hf O O O O Hf Hf O O O Ba Ba O O O Ba Ba O Ba Gd O Gd O Ba O O", "tags": "10011100110111100111001010010100011010000001010000110001011001111111010121122121211112211111222221211221122211222122111111112222111221221211222211111111111111111", "positions_angstrom": [[9.361, 6.71, 12.105], [4.109, 6.675, 7.185], [1.584, 4.051, 7.708], [4.35, 9.802, 12.548], [4.467, 6.289, 10.565], [1.594, 4.296, 10.866], [2.352, 7.379, 5.432], [8.678, 5.124, 7.325], [3.48, 2.015, 9.802], [8.905, 3.695, 9.472], [1.629, 8.667, 6.152], [7.732, 6.453, 12.368], [1.215, 7.859, 12.995], [1.3, 9.005, 9.276], [7.322, 5.271, 13.521], [1.655, 8.47, 7.779], [7.398, 9.168, 8.241], [2.75, 9.691, 16.965], [9.292, 10.239, 10.333], [2.965, 3.802, 11.58], [3.836, 0.393, 6.01], [2.869, 3.189, 7.24], [0.171, 7.73, 17.773], [0.127, 3.354, 7.544], [6.25, 5.258, 14.887], [7.943, 5.652, 5.961], [7.91, 9.407, 5.141], [0.005, 9.967, 9.281], [6.96, 10.434, 7.321], [0.924, 7.842, 10.363], [5.672, 6.67, 7.605], [6.789, 10.482, 5.7], [5.194, 10.15, 5.46], [2.598, 9.958, 9.65], [3.081, 8.247, 17.73], [5.534, 3.272, 6.366], [0.464, 7.116, 11.808], [0.074, 8.82, 5.664], [6.182, 8.06, 8.3], [6.534, 6.389, 6.274], [7.602, 4.289, 5.089], [2.514, 9.981, 5.758], [3.943, 3.288, 6.011], [5.104, 0.108, 10.099], [9.007, 8.393, 5.867], [5.268, 0.293, 11.736], [3.984, 0.674, 7.616], [2.973, 6.073, 6.179], [8.116, 2.613, 6.992], [3.692, 1.853, 5.256], [0.437, 3.175, 11.248], [1.74, 4.395, 9.287], [9.042, 3.619, 7.84], [3.614, 4.779, 5.357], [7.008, 1.477, 5.056], [3.922, 4.4, 18.361], [8.846, 6.849, 5.314], [1.166, 5.632, 11.625], [9.133, 1.345, 10.275], [8.65, 8.45, 7.465], [5.913, 5.393, 8.573], [3.779, 0.508, 9.224], [9.571, 9.803, 11.852], [9.379, 2.833, 10.761], [4.167, 2.912, 10.967], [5.712, 5.411, 10.198], [7.088, 7.819, 12.936], [5.468, 3.81, 10.613], [7.038, 2.917, 5.826], [7.928, 9.58, 9.705], [1.665, 5.462, 6.93], [6.804, 0.482, 12.207], [0.522, 6.03, 23.938], [6.949, 5.596, 19.558], [8.441, 4.19, 19.658], [8.162, 7.771, 21.929], [5.442, 0.776, 22.124], [9.546, 6.02, 20.216], [8.206, 2.519, 23.883], [3.024, 0.43, 18.06], [0.516, 2.53, 23.943], [0.306, 7.639, 19.713], [2.245, 4.408, 19.485], [7.301, 8.042, 19.754], [3.536, 7.9, 19.686], [0.515, 9.533, 23.944], [6.914, 4.27, 23.511], [9.778, 9.415, 17.069], [8.686, 0.737, 17.531], [8.507, 3.643, 17.755], [8.982, 3.028, 15.131], [1.733, 9.047, 20.027], [8.162, 4.268, 21.925], [8.206, 9.516, 23.889], [5.441, 4.276, 22.121], [1.664, 7.781, 23.515], [0.192, 0.778, 22.127], [2.115, 0.566, 19.868], [2.912, 7.787, 21.928], [1.703, 2.514, 19.724], [4.368, 2.501, 20.3], [8.162, 0.768, 21.931], [5.441, 7.779, 22.123], [6.804, 2.822, 19.745], [7.488, 2.198, 16.458], [0.189, 7.78, 22.128], [4.326, 2.526, 22.41], [6.912, 7.771, 23.514], [6.85, 6.235, 15.996], [8.987, 9.0, 15.376], [1.662, 0.78, 23.518], [8.211, 6.015, 23.884], [9.577, 2.525, 22.412], [5.95, 1.374, 17.571], [5.765, 2.524, 23.938], [2.958, 9.532, 23.888], [8.18, 8.32, 18.065], [9.438, 2.5, 20.306], [5.353, 4.358, 19.738], [8.9, 0.664, 19.643], [10.356, 3.414, 13.785], [9.38, 9.24, 20.325], [4.737, 5.651, 14.511], [5.512, 1.016, 19.428], [2.913, 4.279, 21.925], [2.963, 6.031, 23.879], [2.96, 2.534, 23.886], [9.579, 6.025, 22.412], [7.288, 0.981, 14.836], [0.628, 4.899, 14.741], [4.174, 9.896, 20.248], [9.575, 9.528, 22.415], [6.911, 0.771, 23.515], [7.004, 10.193, 19.755], [5.769, 6.024, 23.935], [4.33, 6.027, 22.406], [4.313, 6.001, 20.377], [0.191, 4.275, 22.127], [1.145, 4.587, 17.907], [0.258, 0.38, 18.922], [1.667, 4.278, 23.513], [4.325, 9.528, 22.413], [5.764, 9.524, 23.941], [2.912, 0.785, 21.931], [8.708, 3.092, 12.22], [0.664, 2.263, 17.014], [3.907, 7.27, 12.62], [6.343, 3.621, 15.263], [1.187, 9.914, 16.447], [1.903, 6.457, 19.771], [6.05, 8.694, 16.424], [1.982, 10.272, 13.669], [4.764, 1.899, 12.12], [9.321, 5.822, 16.372], [8.127, 9.651, 13.433], [3.684, 9.693, 15.67], [6.887, 2.52, 13.315], [5.516, 7.979, 19.013], [2.645, 5.814, 16.154], [0.994, 2.002, 14.301], [7.085, 5.876, 10.988]]}, "structure_after_r2SCAN": {"cell_angstrom": [10.5, 10.5, 29.0], "elements": "O O Si O O Si O O O O Si Si O Si O O Si Si Si O Si O O O Si Si O O O O Si Si O O O O Si O O O O O Si O Si Si O Si O O O O Si O O O O O O O O Si O Si Si Si O O Si O O O O O Hf O O O O O O Hf Hf Hf Hf O Hf Hf O O O O O O O Hf O Hf O O O O O O Hf O Hf Hf O O Hf O Hf O O O O O Hf Hf Hf O O Hf O O O Hf O O O Hf Hf O O Hf O O O O Hf Hf O O O Ba Ba O O O Ba Ba O Ba Gd O Gd O Ba O O", "tags": "10011100110111100111001010010100011010000001010000110001011001111111010121122121211112211111222221211221122211222122111111112222111221221211222211111111111111111", "positions_angstrom": [[9.25, 6.783, 12.047], [4.109, 6.675, 7.185], [1.584, 4.051, 7.708], [4.412, 9.75, 12.423], [4.331, 6.224, 10.483], [1.531, 4.291, 10.848], [2.352, 7.379, 5.432], [8.678, 5.124, 7.325], [3.374, 2.018, 9.793], [8.859, 3.752, 9.443], [1.629, 8.667, 6.152], [7.632, 6.46, 12.321], [1.149, 7.811, 12.982], [1.282, 8.998, 9.259], [7.268, 5.285, 13.482], [1.655, 8.47, 7.779], [7.398, 9.168, 8.241], [2.63, 9.688, 16.602], [9.3, 10.271, 10.251], [2.879, 3.8, 11.601], [3.836, 0.393, 6.01], [2.869, 3.189, 7.24], [0.111, 7.722, 17.453], [0.127, 3.354, 7.544], [6.094, 5.258, 14.783], [7.943, 5.652, 5.961], [7.91, 9.407, 5.141], [-0.009, 9.96, 9.196], [6.96, 10.434, 7.321], [0.889, 7.852, 10.356], [5.672, 6.67, 7.605], [6.789, 10.482, 5.7], [5.194, 10.15, 5.46], [2.565, 9.962, 9.657], [2.988, 8.26, 17.387], [5.534, 3.272, 6.366], [0.378, 7.111, 11.783], [0.074, 8.82, 5.664], [6.182, 8.06, 8.3], [6.534, 6.389, 6.274], [7.602, 4.289, 5.089], [2.514, 9.981, 5.758], [3.943, 3.288, 6.011], [5.088, 0.164, 10.008], [9.007, 8.393, 5.867], [5.255, 0.318, 11.638], [3.984, 0.674, 7.616], [2.973, 6.073, 6.179], [8.116, 2.613, 6.992], [3.692, 1.853, 5.256], [0.387, 3.137, 11.186], [1.735, 4.398, 9.28], [9.042, 3.619, 7.84], [3.614, 4.779, 5.357], [7.008, 1.477, 5.056], [3.836, 4.406, 18.019], [8.846, 6.849, 5.314], [1.0, 5.599, 11.577], [9.129, 1.366, 10.111], [8.65, 8.45, 7.465], [5.913, 5.393, 8.573], [3.726, 0.528, 9.202], [9.626, 9.882, 11.771], [9.329, 2.832, 10.67], [4.068, 2.908, 10.965], [5.617, 5.381, 10.176], [6.948, 7.819, 12.857], [5.388, 3.782, 10.614], [7.038, 2.917, 5.826], [7.926, 9.565, 9.708], [1.665, 5.462, 6.93], [6.798, 0.586, 12.017], [0.478, 6.047, 23.549], [6.921, 5.63, 19.22], [8.402, 4.202, 19.296], [8.118, 7.788, 21.54], [5.398, 0.793, 21.736], [9.51, 6.027, 19.864], [8.163, 2.537, 23.495], [2.894, 0.426, 17.682], [0.473, 2.547, 23.554], [0.278, 7.638, 19.383], [2.184, 4.409, 19.162], [7.23, 7.98, 19.397], [3.482, 7.907, 19.316], [0.471, 9.55, 23.556], [6.87, 4.288, 23.122], [9.717, 9.418, 16.797], [8.596, 0.713, 17.262], [8.473, 3.637, 17.413], [8.782, 2.853, 14.778], [1.685, 9.062, 19.666], [8.118, 4.286, 21.537], [8.163, 9.534, 23.501], [5.398, 4.293, 21.732], [1.62, 7.798, 23.126], [0.148, 0.795, 21.738], [2.041, 0.573, 19.491], [2.868, 7.804, 21.54], [1.655, 2.519, 19.398], [4.34, 2.534, 19.952], [8.118, 0.785, 21.542], [5.398, 7.796, 21.734], [6.757, 2.867, 19.356], [7.38, 2.151, 16.272], [0.146, 7.798, 21.74], [4.282, 2.544, 22.021], [6.869, 7.789, 23.125], [6.601, 6.308, 15.868], [8.908, 8.951, 15.147], [1.618, 0.798, 23.13], [8.168, 6.032, 23.495], [9.534, 2.542, 22.024], [5.853, 1.26, 17.321], [5.722, 2.541, 23.549], [2.914, 9.549, 23.5], [8.124, 8.286, 17.751], [9.38, 2.517, 19.941], [5.302, 4.383, 19.351], [8.845, 0.654, 19.331], [10.244, 3.362, 13.573], [9.367, 9.249, 19.966], [4.603, 5.537, 14.271], [5.475, 0.984, 19.184], [2.869, 4.296, 21.536], [2.919, 6.048, 23.49], [2.916, 2.551, 23.498], [9.536, 6.042, 22.023], [7.075, 0.902, 14.704], [0.41, 4.852, 14.567], [4.13, 9.913, 19.875], [9.532, 9.545, 22.027], [6.867, 0.788, 23.127], [6.97, 10.173, 19.447], [5.725, 6.042, 23.546], [4.286, 6.045, 22.018], [4.281, 6.014, 20.002], [0.148, 4.293, 21.738], [1.028, 4.616, 17.653], [0.194, 0.393, 18.584], [1.623, 4.296, 23.124], [4.281, 9.545, 22.025], [5.72, 9.541, 23.553], [2.869, 0.802, 21.543], [8.621, 3.111, 12.08], [0.557, 2.314, 16.741], [3.846, 7.286, 12.527], [6.253, 3.644, 15.218], [1.069, 9.906, 16.102], [1.876, 6.474, 19.416], [5.948, 8.873, 16.146], [1.914, 10.325, 13.339], [4.639, 1.859, 12.091], [9.112, 5.938, 16.076], [8.039, 9.668, 13.264], [3.557, 9.663, 15.302], [6.811, 2.574, 13.225], [5.447, 7.995, 18.68], [2.451, 5.858, 15.857], [0.922, 1.994, 14.102], [6.977, 5.868, 10.96]]}, "run_times": ["melt and quench of 2 cells with the learned potential PET-MAD, 64 runs (161 atoms): 1,948 to 7,378 s each on 4 vCPUs (AMD EPYC, Intel Xeon).", "r²SCAN relaxation in VASP, 126 runs (161 atoms): 1,208 to 7,001 s each on 16 vCPUs (AMD EPYC, Intel Xeon).", "HSE06 single point in VASP, 4 runs (161 atoms): 1,937 to 2,268 s each on 16 vCPUs (AMD EPYC)."]}